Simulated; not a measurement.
{"formula": "IOF3", "space_group": "P2_12_12_1", "property": "relaxed structure and formation energy", "method": {"name": "r²SCAN+rVV10", "program": "our DFT code", "known_error": "On crystals of molecules or chains in our tests, it missed measured formation enthalpies by 0.07 eV per atom and volumes by 3% on average; but in 131 F-rich crystals, r²SCAN+rVV10, mostly without a U, made every volume smaller than the measured one, by 6% on average. Its competing phases and elements may have used any of our builds. Put on one zero, their energies agreed within 0.13 meV per atom in nine of ten, but about one magnetic run in fifty ended in another state."}, "notes": ["A learned potential took the relaxation's first steps, and DFT finished it. No distortion of lower symmetry was looked for, except any that an order of spins or orbitals brings, so the crystal may be unstable against one.", "The values with spin–orbit coupling rest on a further run, with no atom moved. All the others leave it out. In our tests on six compounds, our DFT code and VASP differed by 0.01 eV per atom on average in the coupling's effect on the formation energy.", "The hull is built from a list of measured and predicted phases of these elements, in the same method. Most of those were relaxed by a learned potential and then loosely by DFT, which in a few left the potential's cell as it was.", "A label such as F1 counts that element's sites, in the structure's order.", "The formation energy is relative to solid I₂, O₂ molecules and F₂ molecules.", "The gap of a halide in r²SCAN+rVV10 is typically 25 to 35% too narrow, by our tests.", "With spin–orbit coupling a gap in r²SCAN+rVV10 is usually too narrow, so it needn't be nearer the real one than the gap without."], "caution": "Some of these results are doubtful; see the notes after them.", "structure": {"cell": {"a": 4.954, "b": 5.37, "c": 11.132}, "sites": [["I", "4a", 0.1563, 0.0667, 0.0903], ["O", "4a", 0.1854, 0.6578, 0.5315], ["F", "4a", 0.0335, 0.2813, 0.2197], ["F", "4a", 0.038, 0.0081, 0.6839], ["F", "4a", 0.1787, 0.1222, 0.4611]], "relaxed_in": "r²SCAN+rVV10", "before_relaxation": {"source": "a calculated one from the Materials Project", "space_group": "P2_12_12_1", "cell": {"a": 5.054, "b": 5.446, "c": 11.092}, "sites": [["I", "4a", 0.1597, 0.0691, 0.0911], ["O", "4a", 0.1814, 0.6641, 0.5313], ["F", "4a", 0.04, 0.2813, 0.2204], ["F", "4a", 0.0482, 0.0087, 0.6879], ["F", "4a", 0.1743, 0.1239, 0.4654]]}}, "values": {"formation_energy_eV_per_atom": -1.33, "energy_above_hull_meV_per_atom": 6, "cohesive_energy_eV_per_atom": 2.72, "band_gap_eV": 3.97, "gap_is_direct": false, "least_direct_gap_eV": 4.02, "density_g_per_cm3": 4.48, "volume_Å3_per_atom": 14.81, "magnetic_order": "none", "formation_energy_with_spin_orbit_eV_per_atom": -1.315, "band_gap_with_spin_orbit_eV": 3.65, "least_direct_gap_with_spin_orbit_eV": 3.71, "dimensions_of_bonding": 1, "is_polar": false, "nearest_neighbours_Å": {"I–O": 1.8, "I–F": 1.88}, "neighbours": {"I": "2 O at 1.80 and 2.22 Å and 3 F (1 at 1.88 and 2 at 1.94 Å)", "O": "2 I at 1.80 and 2.22 Å (137° apart)", "F1": "1 I at 1.94 Å", "F2": "1 I at 1.88 Å", "F3": "1 I at 1.94 Å"}, "lowest_mixture_of_other_formulas": [{"formula": "IF5", "space_group": "C2/c", "share_of_atoms": 0.6, "formation_energy_eV_per_atom": -1.729, "structure_is_from": "the Materials Project"}, {"formula": "IO2F", "space_group": "P2_12_12_1", "share_of_atoms": 0.4, "formation_energy_eV_per_atom": -0.747, "structure_is_from": "the Materials Project"}], "energy_above_that_mixture_meV_per_atom": 6}, "notes_on_the_results": {"notes": ["Through its 2 O and 3 F, I shares corners with 2 I (I–O–I 137°).", "The strongest bonds, judged by their lengths, form chains, and the shortest contact between those is I–F at 2.78 Å.", "Learned potentials relaxed some other structures of this formula and put them higher, and DFT didn't calculate them, so one may still be lower.", "No moments survive from a start with parallel spins.", "The band gap is indirect, from Γ to a point near k = (0.22, 0, 0). At their nearest, the two edges' k-points lie 0.28 Å⁻¹ apart. The least direct gap lies at a point near k = (0.17, 0, 0). Here k is in the reciprocal axes of the conventional cell."]}, "run_times": {"relaxation_and_ground_state": ["Our DFT code, r²SCAN+rVV10 single point, 2 runs (20 atoms): 16 s (24 k-points) and 23 s (36 k-points, spin-polarised) on 4 vCPUs.", "Our DFT code, r²SCAN+rVV10 relaxation (20 atoms, 36 k-points, 13 steps): 2.0 min on 4 vCPUs (Intel Xeon Platinum 8259CL).", "Our DFT code, r²SCAN+rVV10 relaxation (20 atoms, 144 k-points, 2 steps): 3 s on one H100 GPU.", "Our DFT code, r²SCAN+rVV10 single point with band energies (20 atoms, 32 k-points, bands at 73 k-points): 15 s on 16 vCPUs (AMD EPYC).", "Our DFT code, r²SCAN+rVV10 single point with band energies (20 atoms, 32 k-points, bands at 12 k-points): 25 s on 4 vCPUs (AMD EPYC).", "Our DFT code, r²SCAN+rVV10+SOC single point with band energies, 2 runs (20 atoms, 24 k-points): 24 s (bands at 14 k-points) and 24 s (with a search for the band edges over many further k-points) on 16 vCPUs (AMD EPYC).", "Together these used 29 vCPU-minutes and 3 s of an H100."]}}